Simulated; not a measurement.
{"formula": "LaScCu2", "space_group": "R-3m", "property": "optical response and colour of a metal", "method": {"name": "r²SCAN", "program": "dft", "known_error": "In our tests on 21 metals, its reflectance near 633 nm missed the measured one by 4 percentage points in the median, but by 19 to 28 in copper, TiN and AuAl₂, and in an earlier test by 38 in VN."}, "notes": ["The spectrum is that of independent particles, without local fields or spin–orbit coupling. The free electrons' damping isn't calculated, but taken as 0.1 eV. The transitions between bands are smeared by 0.1 eV, and their lifetimes, which would smooth peaks and dips, are left out.", "A reflectance is a flat surface's at normal incidence, and the colour is that of its mirror reflection in daylight. They and ε are means over polarisations. The film is free-standing and has that mean ε, and the sunlight is AM1.5G. The sphere is far smaller than the wavelength, and a value for a range is a mean over photon energy.", "r²SCAN puts the filled d bands of Cu too high, so any transitions from them begin too low, in a true metal by some tenths of an eV. r²SCAN misplaces the f levels of La, so the transitions from or to them are unreliable.", "The lowest plasmon is taken as the first energy at which ε₁ rises through zero with an ε₂ under 2, or under 5 if that zero is sharp. The strongest peak of energy loss can lie far higher. Over 8 eV ε₁ often grazes zero, so the plasmon can be many eV wide, and another zero could have counted. Its energy hasn't been tested against measurement."], "structure": {"cell": {"a": 4.596, "c": 14.325}, "sites": [["La", "3a", 0, 0, 0], ["Sc", "3b", 0, 0, 0.5], ["Cu", "6c", 0, 0, 0.203]], "relaxed_in": "r²SCAN", "starting_structure": "a calculated one from the Alexandria database"}, "values": {"unscreened_plasma_energy_of_free_electrons_eV": 2.69, "polarisation_of_plasmon_and_onset": "none, as they are those of the mean ε", "lowest_plasmon_eV": 11.83, "interband_onset_eV": null, "reflectance_percent": {"450 nm": 51, "550 nm": 51, "633 nm": 59, "650 nm": 58}, "permittivity_at_633_nm": {"ε1": -5.9, "ε2": 19}, "interband_ε2": {"0.5 eV": 50, "0.75 eV": 35, "1 eV": 39, "1.25 eV": 30, "1.5 eV": 22, "2 eV": 18, "3 eV": 8.8, "5 eV": 6.5}, "plasmonic_quality_−ε1/ε2_at_633_nm": 0.31, "colour_CIELAB": {"L*": 78, "a*": 4, "b*": 3, "C*": 5}, "sunlight_absorbed_by_an_opaque_piece_percent": 43, "daylight_through_a_10_nm_film_percent": 30, "width_of_hyperbolic_range_eV": 0.0, "absorption_of_a_small_sphere_in_water_um2_per_um3": {"400 to 700 nm": 22, "700 to 1350 nm": 5.7}, "mean_interband_ε2_from_800_to_2500_nm": 34}, "ground_state": {"method": "r²SCAN", "program": "dft", "energy_above_hull_meV_per_atom": 62, "magnetic_order": "none"}, "notes_on_the_results": {"notes": ["The mean ε₁ first rises through zero at 0.70 eV, but with an ε₂ of 38 that is too damped to count as a plasmon. The lowest zero that is sharp, or has little loss, is the plasmon at 11.83 eV.", "The mean ε₂ of the transitions between bands is already over 1 at 0.3 eV, the lowest energy that is looked at, so no onset is given. A clear window, in which it stays under 1 just above the plasmon, is looked for only where the plasmon lies under 5 eV.", "At 633 nm, depending on the polarisation, it reflects 56% across c and 66% along c, a contrast of 10 points.", "The absorption of a small sphere of it in water has no strong, clear peak between 0.5 and 5 eV, but rises to 82 μm² per μm³ by 5 eV. The sphere's plasmon needs ε₁ near −3.5 and a small ε₂.", "From 3.64 eV to 4.42 eV, ε₁ is negative for one polarisation and positive for another, and that is the widest of several such stretches. But to count as hyperbolic it has to be larger in size than ε₂ in both, and no such range is 0.05 eV wide. Within that stretch it comes nearest at 3.84 eV, where ε is 1.2 + 7.1i across c and −1.6 + 8.4i along c."]}, "run_times": {"this_property": ["r²SCAN single point with independent-particle optics (4 atoms, 675 k-points, 43 empty bands): 16 min on 4 vCPUs (Intel Xeon)."]}}